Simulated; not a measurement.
{"formula": "TlHF3", "space_group": "C2/c", "property": "orbital make-up of the electronic states", "method": {"name": "r²SCAN, with Löwdin's projections of the states", "program": "our DFT code", "known_error": "In our tests on 61 crystals, our DFT code and VASP agreed within 0.05 eV on a centre and 1 point on a share nine times in ten, but another choice of orbitals often changes a share by 10 to 60% of itself, and typically moves a centre by 0.1 eV, or by 0.3 for an early metal's d and 0.7 for a metal's p."}, "notes": ["Our DFT code projects the states on free atoms' orbitals, made orthogonal by Löwdin's method, and our own script averages over energy, so counts and shares are approximate.", "A shell's centre is the mean energy of the middle 80% of its filled states, over all its element's atoms, and its marks are the means around their 10% and 90% points. Its count includes its share of the bonds, so a formally empty shell has one too.", "What a shell has below the lowest energy that is counted, as in the 2s bands of N, O and F, is left out, so its count can be short.", "Energies are from the valence-band top, and states are counted down to −12 eV, or −17 for Tl 6s. A shell may have gaps between its marks, so its centre is a mean and needn't be a level. Weight in a distant band can pull a mark far out, and the centre too.", "The shares of the highest filled and the lowest empty state are means over any states that are degenerate with them. Those within 0.3 eV can differ, since a flatter band nearby can outweigh that state.", "The rest of the states lies in shells that aren't named, such as most elements' outer s, or in no orbital, as between the atoms.", "These states are calculated without spin–orbit coupling, which would split Tl 6p.", "The remaining notes are on the crystal's structure and ground state.", "The gap of a halide in r²SCAN is typically 25 to 35% too narrow, by our tests."], "structure": {"cell": {"a": 9.312, "b": 10.395, "c": 5.688, "beta": 106.37}, "sites": [["Tl", "4e", 0, 0.0951, 0.25], ["Tl", "4e", 0, 0.6062, 0.25], ["H", "8f", 0.251, 0.2, 0.778], ["F", "8f", 0.1162, 0.2888, 0.0996], ["F", "8f", 0.1378, 0.202, 0.6766], ["F", "8f", 0.1413, 0.4592, 0.5279]], "relaxed_in": "r²SCAN", "starting_structure": "a calculated one from the Alexandria database"}, "values": {"filled_shells": {"Tl 6s": {"electrons_per_atom": 1.2, "centre_eV": -3.22, "lower_mark_eV": -6.4, "upper_mark_eV": -0.3}, "Tl 6p": {"electrons_per_atom": 0.5, "centre_eV": -3.65, "lower_mark_eV": -5.9, "upper_mark_eV": -1.5}, "H 1s": {"electrons_per_atom": 0.3, "centre_eV": -7.23, "lower_mark_eV": -8.3, "upper_mark_eV": -5.9}, "F 2p": {"electrons_per_atom": 5.6, "centre_eV": -3.26, "lower_mark_eV": -6.4, "upper_mark_eV": -2.1}}, "shares_within_0.3_eV_of_the_valence_band_top_percent": {"Tl 6s": 71, "F 2p": 25, "Tl 6p": 2, "the rest": 2}, "shares_within_0.3_eV_of_the_conduction_band_bottom_percent": {"Tl 6s": 54, "F 2p": 30, "Tl 6p": 8, "H 1s": 1, "the rest": 7}, "shares_of_the_highest_filled_state_percent": {"Tl 6s": 73, "F 2p": 25, "the rest": 1}, "shares_of_the_lowest_empty_state_percent": {"Tl 6s": 52, "F 2p": 29, "Tl 6p": 10, "H 1s": 1, "the rest": 7}}, "ground_state": {"method": "r²SCAN", "program": "our DFT code", "energy_above_hull_meV_per_atom": 47, "magnetic_order": "none"}, "run_times": {"this_property": ["Our DFT code, r²SCAN single point with density of states (20 atoms, 80 k-points, 640-point k-mesh for the density of states): 41 s on 16 vCPUs (Intel Xeon)."]}}